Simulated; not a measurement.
{"material": "amorphous Ge₈Se₆₁S₃₁", "nominal_atomic_percent": {"Ge": 8.0, "S": 31.0, "Se": 61.0}, "how_its_cells_were_made": "A learned potential (a NEP) cooled 6 melts of about 100 atoms (starting temperature 1200 K) at 0.7 K/ps, under 0.3 GPa, and another, PET-MAD, annealed them. VASP, in r²SCAN+rVV10 without spin, then relaxed each glass's atoms and volume at 0 K. The melts were cooled under a load, which was chosen to bring six trial glasses near their measured densities. So fast a quench leaves more disorder than a real glass has, and the composition may really crystallise or unmix.", "cell": "Number 3 of 6. One cell's values scatter about the glass's.", "atoms_in_the_cell": {"Ge": 8, "S": 31, "Se": 61}, "structure": {"method": "A learned potential's quench, last relaxed in r²SCAN+rVV10 by our DFT code.", "cubic_cell_side_angstrom": 14.46, "positions_angstrom": {"Ge": [[5.42, 5.9, 8.2], [7.63, 3.93, 6.68], [12.61, 13.92, 12.95], [6.68, 9.01, 3.6], [8.26, 1.13, 7.07], [3.98, 0.72, 3.68], [6.69, 6.35, 1.7], [4.84, 3.58, 1.95]], "S": [[5.77, 10.08, 5.33], [9.78, 5.14, 11.93], [11.25, 4.94, 0.63], [6.99, 5.5, 9.78], [13.82, 6.85, 2.8], [8.46, 13.42, 13.81], [2.34, 11.16, 2.78], [2.92, 12.5, 9.3], [13.87, 3.63, 3.83], [2.2, 1.84, 13.93], [5.12, 0.05, 10.1], [6.11, 5.44, 6.12], [7.1, 2.53, 8.37], [14.41, 11.83, 10.09], [5.18, 7.55, 2.82], [6.86, 4.29, 2.55], [7.27, 10.41, 1.92], [8.01, 2.33, 5.18], [8.16, 9.14, 12.99], [1.06, 0.2, 0.02], [11.16, 13.2, 4.76], [11.83, 2.47, 11.27], [11.46, 13.27, 11.14], [2.4, 8.45, 12.55], [7.95, 10.72, 9.86], [1.96, 0.09, 2.98], [8.73, 7.26, 1.83], [1.37, 10.36, 7.29], [3.25, 3.92, 3.49], [12.63, 4.33, 5.21], [1.09, 2.97, 12.65]], "Se": [[4.99, 13.28, 4.66], [6.66, 0.9, 11.35], [9.04, 0.47, 0.87], [5.11, 1.23, 1.65], [4.99, 8.23, 8.32], [2.09, 1.58, 8.63], [7.38, 8.85, 10.92], [1.99, 9.2, 3.87], [0.43, 6.25, 13.91], [11.61, 9.73, 5.97], [9.77, 3.11, 11.0], [2.26, 5.09, 6.8], [1.24, 6.64, 1.62], [7.43, 13.39, 7.14], [11.94, 12.96, 0.55], [6.4, 13.82, 13.23], [11.93, 1.7, 13.37], [10.58, 4.73, 4.1], [14.08, 13.11, 8.31], [14.36, 0.83, 9.11], [0.53, 10.42, 5.3], [10.81, 3.45, 2.21], [5.67, 11.93, 1.77], [12.86, 10.44, 2.79], [0.51, 13.65, 12.57], [14.3, 6.53, 10.8], [12.38, 7.84, 10.61], [3.65, 10.87, 1.07], [11.8, 8.05, 12.97], [10.65, 13.18, 6.93], [12.39, 11.29, 10.88], [13.93, 11.82, 1.26], [10.27, 9.81, 12.97], [4.07, 2.61, 5.09], [6.01, 6.02, 13.91], [4.24, 11.0, 10.37], [8.67, 7.78, 4.02], [8.64, 6.59, 8.78], [3.67, 11.7, 12.47], [5.18, 14.13, 6.88], [9.24, 4.98, 14.04], [13.36, 1.44, 3.63], [14.0, 4.07, 13.81], [13.42, 6.89, 7.71], [4.04, 4.88, 0.1], [9.47, 12.36, 3.62], [4.25, 8.67, 6.12], [1.26, 7.18, 7.14], [1.62, 10.47, 12.86], [9.66, 4.97, 7.34], [1.78, 7.87, 10.51], [12.24, 7.46, 5.77], [9.87, 10.29, 8.92], [8.11, 14.13, 2.89], [0.59, 0.27, 4.72], [10.56, 0.96, 7.64], [3.05, 11.93, 7.23], [3.49, 4.58, 8.74], [12.45, 8.27, 1.88], [3.34, 1.41, 10.6], [9.36, 9.72, 6.59]]}}, "density": {"method": "The volume that VASP's r²SCAN+rVV10 gave after the learned potential's quench.", "known_error": "It was about 4% under the measured density in 32 chalcogenide glasses and films.", "g_per_cm3": 3.51}, "thermal_conductivity": {"method": "Calculated by the harmonic theory of Allen and Feldman, in r²SCAN+rVV10 without spin, by our plane-wave PAW DFT code. That relaxed the cell's atoms again at its volume, to 0.003 eV/Å, and found its force constants by perturbation theory, at 300 eV and Γ. They were interpolated to 4×4×4 wavevectors, with the long-ranged forces of the Born charges. A mode's diffusivity sums its couplings to the others by the heat flux, and we gave that sum's delta function a Gaussian's standard deviation of 0.43 meV, which is four spacings of the lower half of the modes. The modes have Bose–Einstein statistics, and the structure is frozen at every temperature. Anharmonicity, the long free paths of sound waves, any electrons' heat and a film's interfaces are left out.", "known_error": "It usually reads low, and it failed its check on changes. For about 35 chalcogenide glasses and films at room temperature, it gave a median of about 0.75 of the measured value, and 0.6 to 1.15 for eight in ten. Most bulk selenides read about 0.7, as did Ge₂Sb₂Te₅, the best-measured film, while one laboratory's films and two Te-rich glasses mostly read high. It followed the changes among bulk Ge–Ga–Se glasses, but among like tellurides it did worse than assuming none. Other temperatures are unchecked, and many such glasses soften or crystallise below 600 K.", "at_300_k_w_per_m_k": 0.126, "along_x_y_and_z_at_300_k_w_per_m_k": [0.115, 0.14, 0.123], "by_temperature_w_per_m_k": {"100 K": 0.117, "150 K": 0.122, "200 K": 0.124, "250 K": 0.125, "300 K": 0.126, "400 K": 0.127, "500 K": 0.127, "600 K": 0.127}}, "dielectric_response": {"method": "Perturbation theory in r²SCAN+rVV10 by our DFT code, on one shifted k-point, with the ions' part from the harmonic modes at Γ. One soft mode can dominate that part in a cell.", "known_error": "These weren't checked against measurements, and defect levels in a quenched cell's gap can inflate them. In 99 chalcogenide cells the electronic constant was a median 6% above that of a method in VASP, and the static one 9%.", "electronic_dielectric_constant": 6.01, "static_dielectric_constant": 7.17, "mean_born_charges_e": {"Ge": 2.37, "S": -0.56, "Se": -0.02}}, "run_times": ["r²SCAN+rVV10 relaxation, perturbation theory with a field and Allen–Feldman sums in our DFT code (100 atoms): 1,042 s on 16 vCPUs (AMD EPYC)."]}